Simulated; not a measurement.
{"formula": "ZnSe2O5", "space_group": "Pbcn", "property": "point defect", "of": {"defect": "interstitial Zn"}, "method": {"name": "r²SCAN supercell at one k-point, searched from several starting structures in PBEsol, relaxed in VASP, given its energies by single points in our DFT code, corrected for its size, and set against HSE06's band edges", "program": "VASP 6.6.1 for the supercells' structures, with our DFT code for their energies, our DFT code for the band edges and the permittivity, and pydefect 0.10.1 for the correction", "known_error": "This sort of defect wasn't checked systematically, but donors' levels deeper than 0.1 eV were 0.4 eV from measured ones on average, and anion vacancies' 0.6 eV; formation energies were 0.5 eV off for Schottky and Frenkel pairs, nearly all in halides, and a like calculation of neutral oxygen vacancies was 0.8 eV off. All those tests but the oxygen vacancies' had VASP's energies for the supercells, and not our DFT code's. The cells weren't relaxed again in our DFT code, which would usually change the energies only slightly. A capture's relaxation and emission peak are more sensitive to that."}, "notes": ["Charges from +2 to 0 were calculated, in a supercell of 128 atoms whose images lie 12.5 Å apart. There, at one mean-value k-point, away from Γ, VASP relaxed seven defect structures with PBEsol, and then, with r²SCAN, the best at each charge that the defect held. A relaxation stops, often at its first step in the second functional, once it is predicted to gain under 4 meV more in the first or 8 meV in the second, and that gain is counted. One that runs out of steps may have up to 50 meV left. The size correction (after Kumagai and Oba) uses a static permittivity of 9.5 to 15.0 by axis.", "The remaining notes are on the crystal's structure and ground state.", "The gap in r²SCAN is typically 20 to 30% too narrow, by our tests."], "caution": "Some of these results are doubtful; see the notes after them.", "values": {"host_band_gap_eV": 4.41, "stable_charges": [2, 0], "further_charges_may_be_stable": true, "transition_levels": [{"charges": "+2/0", "above_valence_band_eV": 2.16, "below_conduction_band_eV": 2.25}], "formation_energy_with_fermi_level_at_valence_band_top_eV": {"+2": -0.88, "+1": 1.28, "0": 3.44}, "formation_energy_with_fermi_level_in_mid_gap_eV": 3.44, "growth_for_these_energies": {"chemical_potentials_from_elements_at_0_K_eV": {"Zn": -2.72}, "in_equilibrium_with": ["elemental Se", "solid ZnSeO₃ from the Materials Project"]}, "capture_of_a_carrier": {"charge_before": 2, "captures": "electron", "zero_phonon_line_eV": 2.24, "relaxation_energy_eV": null, "mean_phonon_energy_meV": null, "huang_rhys_factor": null, "classical_barrier_to_nonradiative_capture_eV": null, "emission_peak_if_radiative_eV": null, "emission_width_at_300_K_eV": null}}, "structure": {"cell": {"a": 6.801, "b": 10.436, "c": 6.055}, "sites": [["Zn", "4c", 0, 0.0597, 0.25], ["Se", "8d", 0.1319, 0.3453, 0.0296], ["O", "4c", 0, 0.4309, 0.25], ["O", "8d", 0.1579, 0.0668, 0.5448], ["O", "8d", 0.1951, 0.2097, 0.1569]], "relaxed_in": "r²SCAN", "starting_structure": "a calculated one from the Materials Project"}, "ground_state": {"method": "r²SCAN", "program": "our DFT code", "energy_above_hull_meV_per_atom": 0, "magnetic_order": "none"}, "notes_on_the_results": {"notes": ["Aligned by the mean electrostatic potential, HSE06's valence-band top lies 0.54 eV below r²SCAN's, and its conduction-band bottom 0.36 eV above r²SCAN's, whose gap is 3.50 eV with the supercell's settings. Unless it is said below, a deep level stays put while those edges move, so its depth changes by that edge's shift.", "The formation energies and levels are from single points in our DFT code with r²SCAN, at the same k-point, on the structures that VASP relaxed: the perfect cell's and the defect's at charges of +2, +1 and 0. The elements' energies are our DFT code's too, as the chemical potentials are. The structures, the spins, the orbitals that decide which states count and the relaxation that follows a capture are VASP's. So are r²SCAN's own gap and band edges above, and the energy by which the perfect crystal traps a carrier, which therefore compares only roughly with the energies here.", "The level (+2/0) takes more than one electron at once, but there the charge +1 lies 0.00 eV higher, so near that a negative U isn't shown.", "At a charge of +2, it has 4 O at 1.91 to 2.09 Å. At a charge of 0, it has 5 O at 1.96 to 2.11 Å, and one Se atom has moved 1.3 Å off its site.", "By these energies the crystal can't form from O₂ at 1000 K and 1 bar (−1.10 eV for O), so the growth that needs the least of that gas is taken, whether or not it is the best. From its element at 0 K, whatever else that would form, it costs 2.72 eV less.", "At a charge of +2 the defect can capture an electron from the conduction-band bottom, which frees 2.24 eV. The energy that the atoms then give to phonons is uncertain, since before they move the captured carrier may lie partly in a band, so it isn't given, and nor is what follows from it. Any error in HSE06's gap passes into these energies. This capture is at the level (+2/+1), 2.16 eV above the valence-band top and 2.24 eV below the conduction-band bottom. That isn't among the levels above, since the state at a charge of +1 misses being stable by 0.00 eV where it comes nearest. In that state, with one unpaired electron and 54% of the atoms' spin on one Se, it has 5 O at 1.97 to 2.20 Å, and one Se atom has moved 1.0 Å away from it. The electron is taken from its band's edge, though by this method it first traps itself in this crystal, by 1.27 eV, which would lower the zero-phonon line by as much.", "No run was made at a negative charge, since the search stops where PBEsol shows no level of the defect's own for more electrons, so such a state isn't ruled out.", "With the Fermi level less than 0.44 eV above the valence-band top its energy is below zero, so it would form until it had pushed the Fermi level back.", "Each charge's spin was chosen at a k-point that splits degenerate levels, and in PBEsol unless another came close there, so a higher one may be the true one. Only its likeliest places were calculated, so a lower one may have been missed. Only the nearest neighbours are listed, so longer bonds may be left out. HSE06 often makes so wide a gap too narrow, by a few tenths of an eV or, in the widest, by over 2 eV, so levels may lie further from one edge or both than is given, and one just inside the true gap may be missed. The edges' error also passes into the formation energies of charged states, and of those with a shallow or localised carrier."]}, "run_times": {"this_property": ["Our DFT code, r²SCAN single point (32 atoms, 24 k-points): 18 s on 4 vCPUs (AMD EPYC).", "Our DFT code, HSE06 single point with band energies (32 atoms, 18 k-points, bands at 1 k-point): 2.3 min on 16 vCPUs (AMD EPYC).", "Our DFT code, r²SCAN single point with band energies (32 atoms, 75 k-points, bands at 4 k-points): 12 s on 16 vCPUs (AMD EPYC).", "Our DFT code, r²SCAN DFPT Γ-point phonons, permittivity and Born charges with their ground state (32 atoms, 24 k-points, further k-points of its own for the field's response): 1.7 min on 16 vCPUs (AMD EPYC).", "pydefect, finite-size charge corrections, 9 runs: 2 to 3 s each on 4 vCPUs, summing to 24 s.", "Our DFT code, r²SCAN single point, 4 runs (1 k-point): from 2.2 min (129 atoms) to 5.5 min (129 atoms, spin-polarised, charged cell) on 4 vCPUs (Intel Xeon), summing to 12 min.", "Its runs, timed or not, include those on the perfect crystal, and any on an element, but not those behind its hull of competing phases."]}}